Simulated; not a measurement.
{"material": "amorphous Si₅₀Ge₂₂Ti₂₂Ba₆ oxide", "family": "optical oxide films and glasses", "design": {"base": "Si", "second": "Ge", "second_percent": 22, "third": "Ba", "third_percent": 6, "fourth": "Ti", "fourth_percent": 22}, "nominal_atomic_percent": {"Ba": 2.04, "Ge": 7.48, "O": 65.99, "Si": 17.01, "Ti": 7.48}, "method": "One cell of this glass, which learned potentials quenched from the melt and DFT then relaxed. One cell's values scatter about the glass's. Springs kept the hot anions from pairing. So fast a quench leaves more disorder than a real glass has, and the composition may really crystallise or unmix. VASP then calculated the cells in r²SCAN+rVV10 at one k-point, without spin. A learned potential proposes how the ions follow a strain or a field, and directions in which it slides are pinned. That can leave one cell's modulus a fifth too high. The moduli are Voigt's averages, an upper bound. Neighbours are counted within 1.32 times the cation's usual distance to its three nearest anions, and their means are over the cations. The mean bond length averages each kind of bond's median. The formation energy is from the elements' crystals and molecules, with no correction. The electrons' responses are plain r²SCAN's. The spectrum is of independent electrons on a finer mesh, with the empty bands raised by HSE06's shift. Tauc's line is fitted where α is 30,000 to 200,000 per cm, and no gap is given where it ends well below the cells' lowest transitions. The index is at 633 nm, from ε∞ in a finite field, with that spectrum's dispersion.", "check_against_measurements": {"summary": "Against measurements on dense films and bulk glasses of oxides and oxynitrides, this method's mean error, and its root-mean-square error in a change, were: density 1% low and 5% (45 cases); Young's modulus 18% low and 21% (29 cases); index 1% high and 3% (34 cases); dielectric constant κ 3% low and 37% (76 cases); Tauc gap 13% low and 23% (31 cases, and 1 with no value). Over amorphous materials of all sorts, they were 1% high and 2% for 50 bond lengths, and 1% high and 13% for 53 coordination numbers. No formation energy or thermal conductivity was compared.", "properties": {"density": {"bar": "met", "least_change_taken_as_resolved": "12%"}, "Young's modulus": {"bar": "missed, with an error in a change of 21% (23% among films), against a bar of 11% and 64% for predicting no change", "least_change_taken_as_resolved": "26%"}, "refractive index": {"bar": "missed, with an error in a change of 4.1% among films, against a bar of 3.5% and 19% for predicting no change", "least_change_taken_as_resolved": "7%"}, "dielectric constant κ": {"bar": "missed, with an error in a change of 37% (45% among films), against a bar of 15% and 90% for predicting no change", "least_change_taken_as_resolved": "57%"}, "Tauc gap": {"bar": "missed, with an error in a change of 23%, against a bar of 9% and 39% for predicting no change", "least_change_taken_as_resolved": "26%"}, "mean bond length": {"bar": "missed, with an error in a change of 2.7% among films, against a bar of 2% and 22% for predicting no change", "least_change_taken_as_resolved": "4%"}, "mean coordination number": {"bar": "missed, with an error in a change of 13% (15% among films), against a bar of 10% and 69% for predicting no change", "least_change_taken_as_resolved": "17%"}}}, "atoms_in_the_cell": {"Ba": 2, "Ge": 7, "O": 66, "Si": 17, "Ti": 8}, "density_g_per_cm3": 3.177, "youngs_modulus_gpa": 72.191, "mean_coordination": 4.471, "mean_bond_length_angstrom": 1.84, "formation_energy_ev_per_atom": -2.787, "static_dielectric_constant": 8.15, "refractive_index": 1.711, "tauc_gap_ev": 4.593, "bulk_modulus_gpa": 52.828, "shear_modulus_gpa": 28.371, "electronic_dielectric_constant": 2.848, "hse06_gap_between_levels_at_gamma_ev": 3.833, "failures": [], "structure_from_the_learned_potential": {"cubic_cell_side_angstrom": 11.212, "positions_angstrom": {"Ba": [[1.03, 7.897, 5.491], [6.057, 1.437, 0.372]], "Ge": [[2.453, 10.307, 1.477], [3.312, 10.805, 5.875], [3.878, 3.218, 9.056], [5.885, 9.391, 9.582], [10.599, 1.866, 5.276], [0.79, 5.573, 2.531], [6.685, 8.213, 4.524]], "O": [[8.652, 8.827, 0.741], [3.668, 9.108, 5.881], [9.062, 5.44, 5.806], [9.396, 7.551, 9.836], [8.329, 3.385, 7.602], [4.096, 9.944, 2.025], [6.492, 4.513, 1.499], [10.64, 3.542, 4.859], [2.215, 8.591, 1.156], [6.883, 8.033, 10.084], [1.511, 4.354, 10.457], [7.781, 3.283, 10.673], [7.731, 5.181, 9.179], [3.702, 0.031, 4.256], [1.463, 5.626, 7.49], [6.739, 1.311, 6.69], [0.003, 9.474, 3.986], [5.883, 9.625, 3.941], [9.631, 10.733, 10.398], [1.411, 11.164, 2.501], [7.98, 6.265, 0.488], [10.763, 0.969, 3.838], [7.609, 6.991, 7.459], [10.09, 10.737, 1.823], [10.676, 10.813, 7.899], [4.4, 7.085, 2.413], [5.061, 3.882, 10.439], [10.91, 5.905, 3.886], [0.757, 7.336, 9.774], [1.704, 10.599, 6.565], [3.678, 4.93, 6.262], [10.438, 7.708, 7.491], [5.204, 2.759, 8.061], [8.393, 9.718, 8.181], [10.21, 3.849, 11.136], [0.065, 9.005, 0.252], [10.415, 5.375, 8.85], [2.514, 11.035, 11.135], [8.74, 4.643, 3.257], [4.186, 0.614, 6.958], [7.085, 7.038, 3.308], [6.43, 10.94, 9.887], [10.748, 2.967, 8.744], [0.592, 1.662, 6.521], [9.08, 1.399, 5.941], [0.953, 1.97, 0.05], [1.542, 0.709, 8.913], [2.273, 5.926, 3.42], [4.501, 8.997, 10.634], [6.321, 4.783, 6.125], [0.762, 3.958, 1.867], [2.64, 6.809, 11.147], [8.627, 1.106, 8.588], [4.853, 2.733, 5.447], [3.544, 4.694, 1.528], [8.161, 8.679, 5.364], [3.446, 1.995, 10.269], [3.674, 5.09, 8.939], [0.363, 6.633, 1.223], [5.71, 0.753, 2.665], [5.072, 6.366, 11.174], [5.599, 7.47, 5.703], [3.592, 7.211, 7.492], [2.333, 3.139, 8.142], [5.443, 9.064, 7.897], [4.742, 4.911, 3.917]], "Si": [[8.205, 7.688, 10.892], [4.938, 10.751, 3.25], [4.663, 8.207, 6.8], [11.124, 10.777, 3.104], [9.927, 9.824, 0.51], [0.53, 3.525, 0.305], [3.8, 5.646, 2.826], [5.23, 1.828, 6.739], [1.083, 7.685, 0.171], [9.78, 4.853, 4.481], [0.815, 0.396, 7.519], [8.18, 1.813, 7.202], [10.619, 6.989, 8.969], [2.049, 1.156, 10.374], [3.07, 5.692, 7.534], [9.323, 10.877, 8.825], [4.918, 4.353, 5.414]], "Ti": [[7.578, 5.639, 2.263], [4.057, 7.885, 0.736], [0.884, 4.146, 8.639], [8.675, 8.317, 7.071], [7.756, 5.185, 7.115], [3.705, 5.262, 11.003], [9.256, 3.849, 9.534], [6.746, 4.744, 10.757]]}}, "structure_relaxed_by_dft": {"cubic_cell_side_angstrom": 11.216, "positions_angstrom": {"Ba": [[1.053, 7.876, 5.495], [5.984, 1.484, 0.399]], "Ge": [[2.475, 10.306, 1.475], [3.306, 10.804, 5.883], [3.877, 3.222, 9.049], [5.881, 9.425, 9.587], [10.627, 1.888, 5.276], [0.785, 5.573, 2.528], [6.682, 8.204, 4.531]], "O": [[8.701, 8.823, 0.758], [3.66, 9.104, 5.898], [9.065, 5.454, 5.815], [9.387, 7.533, 9.84], [8.313, 3.391, 7.608], [4.121, 9.955, 2.024], [6.494, 4.507, 1.496], [10.671, 3.573, 4.88], [2.234, 8.583, 1.157], [6.879, 8.082, 10.145], [1.487, 4.343, 10.44], [7.764, 3.269, 10.652], [7.727, 5.189, 9.191], [3.707, 0.025, 4.265], [1.456, 5.629, 7.478], [6.746, 1.308, 6.677], [0.03, 9.515, 4.031], [5.881, 9.624, 3.965], [9.638, 10.746, 10.41], [1.445, 11.164, 2.51], [7.977, 6.272, 0.498], [10.81, 1.006, 3.831], [7.602, 7.0, 7.485], [10.134, 10.741, 1.833], [10.668, 10.819, 7.903], [4.386, 7.084, 2.404], [5.067, 3.893, 10.431], [10.905, 5.927, 3.881], [0.751, 7.322, 9.776], [1.7, 10.602, 6.578], [3.687, 4.93, 6.263], [10.441, 7.695, 7.496], [5.207, 2.763, 8.056], [8.389, 9.708, 8.208], [10.188, 3.833, 11.129], [0.103, 9.032, 0.227], [10.401, 5.359, 8.838], [2.528, 11.041, 11.139], [8.742, 4.634, 3.268], [4.188, 0.609, 6.969], [7.079, 7.028, 3.307], [6.387, 10.993, 9.89], [10.736, 2.957, 8.728], [0.601, 1.672, 6.538], [9.103, 1.424, 5.936], [0.939, 1.958, 0.052], [1.538, 0.7, 8.923], [2.276, 5.904, 3.422], [4.48, 9.0, 10.613], [6.33, 4.782, 6.114], [0.748, 3.96, 1.853], [2.645, 6.805, 11.137], [8.626, 1.104, 8.581], [4.851, 2.726, 5.444], [3.555, 4.681, 1.515], [8.161, 8.67, 5.372], [3.429, 2.014, 10.274], [3.664, 5.089, 8.937], [0.368, 6.651, 1.229], [5.73, 0.764, 2.693], [5.068, 6.367, 11.174], [5.592, 7.458, 5.708], [3.595, 7.21, 7.505], [2.33, 3.132, 8.131], [5.458, 9.065, 7.899], [4.752, 4.904, 3.908]], "Si": [[8.215, 7.697, 10.913], [4.952, 10.759, 3.263], [4.665, 8.207, 6.81], [11.16, 10.801, 3.12], [9.963, 9.837, 0.515], [0.512, 3.519, 0.293], [3.802, 5.634, 2.82], [5.234, 1.821, 6.737], [1.095, 7.688, 0.163], [9.788, 4.865, 4.487], [0.809, 0.395, 7.527], [8.186, 1.817, 7.193], [10.615, 6.974, 8.971], [2.042, 1.153, 10.381], [3.066, 5.693, 7.529], [9.318, 10.88, 8.836], [4.922, 4.347, 5.41]], "Ti": [[7.586, 5.633, 2.265], [4.068, 7.886, 0.719], [0.873, 4.129, 8.607], [8.681, 8.316, 7.08], [7.757, 5.198, 7.116], [3.701, 5.259, 11.001], [9.242, 3.839, 9.527], [6.747, 4.746, 10.757]]}}, "run_times": ["melt and quench on the learned potential PET-MAD-S 1.6 (with VASP's single points, to correct its pressure), 6 runs (100 atoms): 7,381 to 8,745 s each on 4 vCPUs (AMD EPYC).", "r²SCAN+rVV10 relaxation in VASP, 6 runs (100 atoms): 1,038 to 4,173 s each on 16 vCPUs (AMD EPYC, Intel Xeon).", "r²SCAN response to a field in VASP, 4 runs (100 atoms): 1,150 to 3,427 s each on 16 vCPUs (AMD EPYC, Intel Xeon).", "r²SCAN+rVV10 force constants in VASP, 4 runs (100 atoms): 980 to 1,904 s each on 16 vCPUs (AMD EPYC, Intel Xeon).", "r²SCAN+rVV10 elastic constants in VASP, 5 runs (100 atoms): 1,696 to 2,998 s each on 16 vCPUs (AMD EPYC, Intel Xeon).", "HSE06 levels in VASP, 4 runs (100 atoms): 213 to 247 s each on 16 vCPUs (AMD EPYC, Intel Xeon).", "r²SCAN optical spectrum in VASP, 4 runs (100 atoms): 583 to 1,034 s each on 16 vCPUs (AMD EPYC, Intel Xeon).", "r²SCAN response to a field in VASP (again, by damped steps, as the Born charges had missed their sum rule), 3 runs (100 atoms): 2,208 to 2,830 s each on 16 vCPUs (AMD EPYC, Intel Xeon).", "r²SCAN+rVV10 elastic constants in VASP, with no result: 2,556 s on 16 vCPUs (Intel Xeon)."]}